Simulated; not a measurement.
{"formula": "Nb6MnAl2", "space_group": "P-62m", "property": "orbital make-up of the electronic states", "method": {"name": "r²SCAN, with Löwdin's projections of the states", "program": "our DFT code", "known_error": "In our tests on 61 crystals, our DFT code and VASP agreed within 0.05 eV on a centre and 1 point on a share nine times in ten, but another choice of orbitals often changes a share by 10 to 60% of itself, and typically moves a centre by 0.1 eV, or by 0.3 for an early metal's d and 0.7 for a metal's p."}, "notes": ["Our DFT code projects the states on free atoms' orbitals, made orthogonal by Löwdin's method, and our own script averages over energy, so counts and shares are approximate.", "A shell's centre is the mean energy of the middle 80% of its filled states, over all its element's atoms, and its marks are the means around their 10% and 90% points. Its count includes its share of the bonds, so a formally empty shell has one too.", "Energies are from the Fermi level, and states are counted down to −12 eV, or −17 for Nb 4d and Al 3p. A shell may have gaps between its marks, so its centre is a mean and needn't be a level. Weight in a distant band can pull a mark far out, and the centre too.", "Densities of states are of both spins, and are converged to about 5%, except beside narrow peaks and in dips. Those at the Fermi level are averaged over about 0.1 eV, so beside a steep edge they take in its tail.", "The rest of the states lies in shells that aren't named, such as most elements' outer s, or in no orbital, as between the atoms. Most metals' empty p shells aren't projected on, so their neighbours' counts and shares take in part of that weight.", "The remaining notes are on the crystal's structure and ground state.", "r²SCAN can give a metal moments that are too large, or that the real one lacks, and can choose the wrong order."], "values": {"filled_shells": {"Nb 4d": {"electrons_per_atom": 4.2, "centre_eV": -1.86, "lower_mark_eV": -3.9, "upper_mark_eV": -0.4}, "Mn 3d": {"electrons_per_atom": 5.8, "centre_eV": -2.03, "lower_mark_eV": -3.3, "upper_mark_eV": -0.6}, "Al 3p": {"electrons_per_atom": 2.2, "centre_eV": -2.37, "lower_mark_eV": -4.8, "upper_mark_eV": -0.6}}, "states_at_the_fermi_level_per_eV_per_atom": 0.75, "mean_states_per_eV_per_atom_in_ranges_from_the_fermi_level": {"−1.5 to 0 eV": 1.1, "−0.3 to 0 eV": 0.94, "0 to 0.3 eV": 0.61, "0 to 1.5 eV": 0.68}, "shares_at_the_fermi_level_percent": {"Nb 4d": 69, "Mn 3d": 13, "Al 3p": 7, "the rest": 11}, "states_at_the_fermi_level_per_eV_per_atom_of_its_element": {"Nb 4d": 0.78, "Mn 3d": 0.85, "Al 3p": 0.24}}, "structure": {"cell": {"a": 7.33, "c": 3.289}, "sites": [["Nb", "3f", 0.409, 0, 0], ["Nb", "3g", 0.7449, 0, 0.5], ["Mn", "1a", 0, 0, 0], ["Al", "2d", "1/3", "2/3", 0.5]], "relaxed_in": "r²SCAN", "starting_structure": "a calculated one from the Alexandria database"}, "ground_state": {"method": "r²SCAN", "program": "our DFT code", "energy_above_hull_meV_per_atom": 120, "magnetic_order": "ferromagnetic"}, "notes_on_the_results": {"notes": ["Within 1.5 eV of the Fermi level the density of states, per eV and atom and averaged over about 0.1 eV, is highest (1.54) at the lower end of that range. Within 1.5 eV of the Fermi level it is lowest (0.53) at +0.40 eV."]}, "run_times": {"this_property": ["Our DFT code, r²SCAN single point with density of states (9 atoms, 396 k-points, 2,420-point k-mesh for the density of states, spin-polarised): 1.9 min on 16 vCPUs (Intel Xeon)."]}}